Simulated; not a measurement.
{"formula": "Er5Ge3C", "space_group": "P6_3/mcm", "property": "orbital make-up of the electronic states", "method": {"name": "r²SCAN, with Löwdin's projections of the states", "program": "our DFT code", "known_error": "In our tests on 61 crystals, our DFT code and VASP agreed within 0.05 eV on a centre and 1 point on a share nine times in ten, but another choice of orbitals often changes a share by 10 to 60% of itself, and typically moves a centre by 0.1 eV, or by 0.3 for an early metal's d and 0.7 for a metal's p."}, "notes": ["Our DFT code projects the states on free atoms' orbitals, made orthogonal by Löwdin's method, and our own script averages over energy, so counts and shares are approximate.", "A shell's centre is the mean energy of the middle 80% of its filled states, over all its element's atoms, and its marks are the means around their 10% and 90% points. Its count includes its share of the bonds, so a formally empty shell has one too.", "Energies are from the Fermi level, and states are counted down to −17 eV. A shell may have gaps between its marks, so its centre is a mean and needn't be a level. Weight in a distant band can pull a mark far out, and the centre too.", "Densities of states are of both spins, and are converged to about 5%, except beside narrow peaks and in dips. Those at the Fermi level are averaged over about 0.1 eV, so beside a steep edge they take in its tail.", "The rest of the states lies in shells that aren't named, such as most elements' outer s, or in no orbital, as between the atoms. Most metals' empty p shells aren't projected on, so their neighbours' counts and shares take in part of that weight.", "The d shell of Er is wide enough to take in part of the neighbours' states, so its weight in the filled states and at the Fermi level can be too high.", "The remaining notes are on the crystal's structure and ground state.", "Er is calculated as trivalent, with its 4f electrons held in the core, so their moment and levels are left out. Its PAW file is pslibrary's, regenerated with an added f projector that was set by agreement with VASP."], "values": {"filled_shells": {"Er 5d": {"electrons_per_atom": 2.0, "centre_eV": null, "lower_mark_eV": null, "upper_mark_eV": -0.4}, "Ge 4s": {"electrons_per_atom": 1.4, "centre_eV": -8.17, "lower_mark_eV": -8.9, "upper_mark_eV": -6.2}, "Ge 4p": {"electrons_per_atom": 3.2, "centre_eV": -1.93, "lower_mark_eV": -3.6, "upper_mark_eV": -0.5}, "C 2p": {"electrons_per_atom": 3.3, "centre_eV": -1.8, "lower_mark_eV": -3.3, "upper_mark_eV": -0.6}}, "states_at_the_fermi_level_per_eV_per_atom": 0.68, "mean_states_per_eV_per_atom_in_ranges_from_the_fermi_level": {"−1.5 to 0 eV": 0.63, "−0.3 to 0 eV": 0.62, "0 to 0.3 eV": 0.37, "0 to 1.5 eV": 0.42}, "shares_at_the_fermi_level_percent": {"Er 5d": 53, "Ge 4p": 31, "C 2p": 12, "the rest": 3}, "states_at_the_fermi_level_per_eV_per_atom_of_its_element": {"Er 5d": 0.66, "Ge 4s": 0.008, "Ge 4p": 0.64, "C 2p": 0.74}}, "structure": {"cell": {"a": 8.357, "c": 6.41}, "sites": [["Er", "4d", "1/3", "2/3", 0], ["Er", "6g", 0.2199, 0, 0.25], ["Ge", "6g", 0.5895, 0, 0.25], ["C", "2b", 0, 0, 0]], "relaxed_in": "r²SCAN", "starting_structure": "a calculated one from the Materials Project"}, "ground_state": {"method": "r²SCAN", "program": "our DFT code", "energy_above_hull_meV_per_atom": 15, "magnetic_order_without_4f_moments": "none"}, "notes_on_the_results": {"notes": ["Part of Er 5d lies far down, among the s bands, which pull its lower mark down to −7.9 eV, and can pull its centre too, which comes out at −2.42 eV, so neither is given as a value.", "Within 1.5 eV of the Fermi level the density of states, per eV and atom and averaged over about 0.1 eV, is highest (0.97) at −1.30 eV. It stays above half of that from −2.48 to −0.63 eV, which reaches beyond those 1.5 eV. Within 1.5 eV of the Fermi level it is lowest (0.12) at +0.25 eV."]}, "run_times": {"this_property": ["Our DFT code, r²SCAN single point with density of states (18 atoms, 150 k-points, 810-point k-mesh for the density of states): 40 s on 16 vCPUs (AMD EPYC)."]}}